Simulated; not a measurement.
{"formula": "Sc2MnAg", "space_group": "P4/mmm", "property": "Bader charges", "method": {"name": "r²SCAN, with Bader's analysis of the density", "program": "our DFT code", "known_error": "In our tests on over 100 crystals, our DFT code's and VASP's mean charges of an element differed by 0.01 e in the median, and by about 0.3 e at most, in perchlorates, where our DFT code's match a calculation with all the electrons."}, "notes": ["A Bader charge is not an oxidation state: in a salt it's usually smaller, and in an alloy it also counts how the atoms share the space.", "Our own script averages the atoms' charges, and gives any maximum of the density on a bond between two like atoms of a non-metal or metalloid to those atoms.", "Electrons between the atoms, as in an electride, count as an atom's unless the density has a maximum there.", "The remaining notes are on the crystal's structure and ground state.", "r²SCAN can give a metal moments that are too large, or that the real one lacks, and can choose the wrong order."], "caution": "The crystal's structure or ground state is in some doubt; see the notes after the results.", "structure": {"cell": {"a": 3.451, "c": 6.593}, "sites": [["Sc", "2g", 0, 0, 0.2426], ["Mn", "1c", 0.5, 0.5, 0], ["Ag", "1d", 0.5, 0.5, 0.5]], "relaxed_in": "r²SCAN", "starting_structure": "a calculated one from the Alexandria database"}, "values": {"mean_charges_e": {"Sc": 1.4, "Mn": -1.25, "Ag": -1.54}, "mean_basin_volumes_Å3": {"Sc": 12.6, "Mn": 25.3, "Ag": 28.0}}, "ground_state": {"method": "r²SCAN", "program": "our DFT code", "energy_above_hull_meV_per_atom": 34, "magnetic_order": "ferromagnetic"}, "notes_on_the_results": {"notes": ["The remaining notes are on the crystal's structure and ground state.", "The crystal's relaxation moved far from the starting structure."]}, "run_times": {"this_property": ["Our DFT code, r²SCAN single point with Bader charges (4 atoms, 3,136 k-points, spin-polarised): 73 s on 4 vCPUs (AMD EPYC)."]}}